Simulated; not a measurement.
{"formula": "Sr(IO3)2", "space_group": "P-1", "property": "spin–orbit splittings at the band edges", "method": {"name": "r²SCAN with spin–orbit coupling", "program": "dft", "known_error": "In our tests on 11 semiconductors with no atom heavier than tellurium, r²SCAN's split-off energies were typically 5% under the measured ones (in Carrier and Wei, arXiv:cond-mat/0403409), while its gaps are usually too narrow, and its spin splittings have had only one test against measurement (Sakano et al., arXiv:1205.3005)."}, "notes": ["The bands, and so the gap, were made self-consistent with spin–orbit coupling, with no atom moved.", "The crystal has an inversion, which with time reversal keeps every level twofold, so no band's spins are split.", "Coordinates of k are in the reciprocal axes of the conventional cell.", "The remaining notes are on the crystal's structure and ground state.", "The gap in r²SCAN is typically 20 to 30% too narrow, by our tests."], "values": {"r²SCAN_gap_without_the_coupling_eV": 4.05, "r²SCAN_gap_with_the_coupling_eV": 3.99, "valence_top_at": "near k = (0.17, 0.17, 0.5)", "conduction_bottom_at": "near k = (−0.4, 0.19, 0.11)", "valence_spin_splitting_meV": 0, "valence_spin_splitting_coefficient_α_eV_Å": 0, "conduction_spin_splitting_meV": 0, "conduction_spin_splitting_coefficient_α_eV_Å": 0}, "structure": {"cell": {"a": 7.048, "b": 7.079, "c": 13.125, "alpha": 83.95, "beta": 84.55, "gamma": 63.27}, "sites": [["Sr", "2i", 0.0132, 0.1344, 0.1351], ["Sr", "2i", 0.0489, 0.6861, 0.3731], ["I", "2i", 0.3138, 0.4868, 0.1151], ["I", "2i", 0.3129, 0.1694, 0.8644], ["I", "2i", 0.3328, 0.6104, 0.6169], ["I", "2i", 0.3372, 0.045, 0.3778], ["O", "2i", 0.0646, 0.4684, 0.1425], ["O", "2i", 0.0947, 0.0554, 0.3326], ["O", "2i", 0.1495, 0.5331, 0.5665], ["O", "2i", 0.1786, 0.0511, 0.9539], ["O", "2i", 0.236, 0.1099, 0.7485], ["O", "2i", 0.2364, 0.7293, 0.1772], ["O", "2i", 0.2615, 0.06, 0.5136], ["O", "2i", 0.2812, 0.5708, 0.9798], ["O", "2i", 0.2945, 0.5699, 0.7537], ["O", "2i", 0.3129, 0.3099, 0.3419], ["O", "2i", 0.4196, 0.0469, 0.1367], ["O", "2i", 0.4238, 0.6332, 0.4058]], "relaxed_in": "r²SCAN", "starting_structure": "a measured one from the Crystallography Open Database"}, "ground_state": {"method": "r²SCAN", "program": "dft", "energy_above_hull_meV_per_atom": 0, "magnetic_order": "none"}, "notes_on_the_results": {"notes": ["Without the coupling, neither edge is a threefold level that lies clear of the other bands, so no split-off energy is given."]}, "run_times": {"this_property": ["r²SCAN+SOC single point with band energies (36 atoms, 18 k-points, with a search for the band edges over many further k-points): 53 s on 16 vCPUs (AMD EPYC)."]}}